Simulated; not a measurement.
{"formula": "Cs6Au2H3Cl", "space_group": "C2/m", "property": "Mössbauer parameters", "of": {"nucleus": "197Au"}, "method": {"name": "r²SCAN+rVV10", "program": "dft", "known_error": "Those of linear gold(I) were 11 to 38% too small, and those of square-planar gold(III) up to 1.9 mm/s off, most of all where the measured one is near zero."}, "notes": ["Spin–orbit coupling is left out, which can move the gradients at and beside Au. In our tests it moved some heavy elements' by next to nothing, and Bi's in Bi₂Se₃ by over half.", "The line was fitted to shifts from −1.47 to +2.45 mm/s, so one outside that range may be further off.", "The remaining notes are on the crystal's structure and ground state.", "In our tests on compounds of Rh, Ir, Pd, Pt or Au with oxygen or a halogen, the gap in r²SCAN+rVV10 was typically 30 to 50% narrower than HSE06's, which may itself be too wide."], "caution": "The crystal's structure or ground state is in some doubt; see the notes after the results.", "structure": {"cell": {"a": 20.664, "b": 4.806, "c": 9.163, "beta": 112.44}, "sites": [["Cs", "4i", 0.1535, 0, 0.1781], ["Cs", "4i", 0.1785, 0, 0.6336], ["Cs", "4i", 0.5094, 0, 0.7724], ["Au", "4i", 0.2934, 0, 0.0466], ["H", "2a", 0, 0, 0], ["H", "4i", 0.336, 0, 0.6028], ["Cl", "2c", 0, 0, 0.5]], "relaxed_in": "r²SCAN+rVV10", "starting_structure": "a calculated one from the Alexandria database"}, "values": {"sites": {"Au": {"isomer_shift_mm_per_s": null, "quadrupole_splitting_mm_per_s": 2.21, "Vzz_1e21_V_per_m2": 20.3, "asymmetry": 0.41, "Vzz_axis": "at 89° to its shortest bond (to Au)"}}}, "ground_state": {"method": "r²SCAN+rVV10", "program": "dft", "energy_above_hull_meV_per_atom": 26, "magnetic_order": "none"}, "notes_on_the_results": {"notes": ["The parameters are for atoms at rest. Velocities are for the γ ray of 77.3 keV. The splitting has the sign of eQVzz, for the ground level's tabulated quadrupole moment Q of +547 mb (Stone, IAEA, INDC(NDS)-0833, 2021).", "At Au the isomer shift comes out as +7.28 mm/s.", "By Löwdin's projections in the DFT code, Au's d orbitals hold 9.79 electrons, and dxy + dx²−y² − (dxz + dyz)/2 − dz² is +0.01, with z along the axis of Vzz. These counts move charge from anions to cations, so they compare only between sites with like neighbours, and to about 0.03 electron. A positive imbalance makes Vzz more positive, but uneven p orbitals, which aren't counted, often outweigh it.", "The isomer shift is against a source in Pt, from the density at the nucleus by a straight line that is fitted to the measured shifts of 12 sites. It misses those by nearly a fifth of their range, so the shift isn't given as a value.", "The remaining notes are on the crystal's structure and ground state.", "The crystal's relaxation moved far from the starting structure."]}, "run_times": {"this_property": ["r²SCAN+rVV10 single point with electric field gradients (12 atoms, 96 k-points): 45 s on 4 vCPUs (Intel Xeon).", "r²SCAN+rVV10 single point (12 atoms, 96 k-points): 19 s on 16 vCPUs (Intel Xeon).", "Together these used 8.1 vCPU-minutes."]}}